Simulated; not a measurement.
{"formula": "Ag4Si", "space_group": "P-42_1c", "property": "plasma frequency and Fermi velocity", "method": {"name": "r²SCAN", "program": "The DFT code and BoltzTraP2 26.3.1", "known_error": "In our tests on 28 metals, its plasma frequencies missed the measured ones by 13% in the median and were mostly too high, most of all in the magnets Fe and FeSn, at 1.7 and 2.6 times the measured."}, "notes": ["BoltzTraP2 interpolated the bands from 755 irreducible k-points. The sums over the Fermi surface are at 300 K, without spin–orbit coupling. The plasma frequency is Drude's, unscreened. All electrons are taken to have one mean free path λ, which isn't calculated. Correlations that make electrons heavier are left out."], "caution": "Some of these results are doubtful; see the notes after them.", "structure": {"cell": {"a": 5.522, "c": 5.761}, "sites": [["Ag", "8e", 0.1536, 0.2484, 0.3401], ["Si", "2a", 0, 0, 0]], "relaxed_in": "r²SCAN", "starting_structure": "a calculated one from the Alexandria database"}, "values": {"plasma_frequency_eV": 1.46, "rms_fermi_velocity_1e5_m_per_s": 4.25, "resistivity_times_mean_free_path_1e-16_ohm_m2": 107, "lowest_plasma_frequency_eV": 1.44, "highest_plasma_frequency_eV": 1.46, "resistivity_times_mean_free_path_along_best_axis_1e-16_ohm_m2": 105, "resistivity_times_mean_free_path_along_worst_axis_1e-16_ohm_m2": 110}, "ground_state": {"method": "r²SCAN", "program": "dft", "energy_above_hull_meV_per_atom": 107, "magnetic_order": "none"}, "notes_on_the_results": {"notes": ["The plasma frequency is 1.46 eV in the ab plane and 1.44 along c, with a root mean square of 1.46. On their own k-mesh, these sums have 0.079 states per eV and atom at the Fermi level.", "The resistivity times λ is 105 × 10⁻¹⁶ Ω m² in the ab plane and 110 along c, with a harmonic mean of 107.", "In this method it has few carriers, whose number rests on a slight overlap of the bands, so these figures are only rough."]}, "run_times": {"this_property": ["r²SCAN single point with band energies (10 atoms, 250 k-points, bands at 50 k-points): 44 s on 4 vCPUs (Intel Xeon).", "r²SCAN single point with band energies, 6 runs (10 atoms, 250 k-points): from 18 s (bands at 120 k-points) to 59 s (bands at 320 k-points) on 16 vCPUs (Intel Xeon), summing to 3.8 min.", "BoltzTraP2, band interpolation and Boltzmann transport, 4 runs (10 atoms, 4 bands): from 4 s (50 irreducible k-points) to 9 s (755 irreducible k-points) on 4 vCPUs (AMD EPYC), summing to 23 s.", "Together these used 66 vCPU-minutes."]}}